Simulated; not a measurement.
{"formula": "Sc3Sn", "space_group": "Pm-3m", "property": "magnetic moments under pressure", "method": {"name": "r²SCAN, from cells of slightly less and more volume with the shape and atoms relaxed, at 0 K", "program": "dft", "known_error": "In our tests of r²SCAN on three strongly magnetic metals, the net moment's fall with pressure was within 12% of the measured one in two of them, but three times too small in YFe₂, and in 29 crystals whose d ln m/d ln V was 1 or more, another meta-GGA found no magnetic order in half, and typically differed by a factor of two in the rest."}, "notes": ["The values leave out spin–orbit coupling.", "The remaining notes are on the crystal's structure and ground state.", "r²SCAN can give a metal moments that are too large, or that the real one lacks, and can choose the wrong order."], "caution": "The crystal's structure or ground state is in some doubt; see the notes after the results.", "structure": {"cell": {"a": 4.516}, "sites": [["Sc", "3c", 0, 0.5, 0.5], ["Sn", "1a", 0, 0, 0]], "relaxed_in": "r²SCAN", "starting_structure": "a calculated one from the Materials Project"}, "values": {"log_moment_slope_with_log_volume": 0.3, "hydrostatic_bulk_modulus_GPa": 69.7}, "ground_state": {"method": "r²SCAN", "program": "dft", "energy_above_hull_meV_per_atom": 7, "magnetic_order": "ferromagnetic"}, "notes_on_the_results": {"notes": ["With 2% less and more volume (steps of 0.02 in ln V), and the shape and atoms relaxed, in the same magnetic order, the pressure changes by +1.45 and −1.34 GPa, which is a bulk modulus of 69.7 GPa.", "The integral of the spin density's size, which is 0.71 μB per atom, changes by −0.60% when squeezed and by +0.61% when stretched, so d ln m/d ln V is 0.30. The net moment changes by −0.011 and +0.011 μB per formula unit.", "The remaining notes are on the crystal's structure and ground state.", "The crystal lies 7 meV per atom above another structure of this formula, one from the Materials Project in space group P6_3/mmc."]}, "run_times": {"this_property": ["r²SCAN relaxation in a fixed cell, 3 runs (4 atoms, 2,916 k-points, spin-polarised, 1 step): 8 to 12 s each on 16 vCPUs (Intel Xeon), summing to 30 s."]}}